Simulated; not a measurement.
{"formula": "RbLiBeTe2", "space_group": "I-4m2", "property": "spin–orbit splittings at the band edges", "method": {"name": "r²SCAN with spin–orbit coupling", "program": "dft", "known_error": "In our tests on 11 semiconductors with no atom heavier than tellurium, r²SCAN's split-off energies were typically 5% under the measured ones (in Carrier and Wei, arXiv:cond-mat/0403409), while its gaps are usually too narrow, and its spin splittings have had only one test against measurement (Sakano et al., arXiv:1205.3005)."}, "notes": ["The bands, and so the gap, were made self-consistent with spin–orbit coupling, with no atom moved.", "Coordinates of k are in the reciprocal axes of the conventional cell.", "The remaining notes are on the crystal's structure and ground state.", "The gap in r²SCAN+rVV10 is typically 20 to 30% too narrow, by our tests.", "With spin–orbit coupling a gap in r²SCAN+rVV10 is usually too narrow, so it needn't be nearer the real one than the gap without."], "values": {"r²SCAN_gap_without_the_coupling_eV": 2.57, "r²SCAN_gap_with_the_coupling_eV": 2.31, "valence_top_at": "Γ", "conduction_bottom_at": "zone-boundary point k = (0, 0, 1)", "valence_split_off_energy_eV": 0.84, "valence_spin_splitting_meV": 0, "valence_spin_splitting_coefficient_α_eV_Å": "under 0.05", "conduction_spin_splitting_meV": 0, "conduction_spin_splitting_coefficient_α_eV_Å": "under 0.05"}, "structure": {"cell": {"a": 4.25, "c": 14.922}, "sites": [["Rb", "2a", 0, 0, 0], ["Li", "2c", 0, 0.5, 0.25], ["Be", "2d", 0, 0.5, 0.75], ["Te", "4e", 0, 0, 0.3502]], "relaxed_in": "r²SCAN+rVV10", "starting_structure": "a calculated one, made by putting other elements into a structure from the Materials Project or the Crystallography Open Database and relaxing it with the learned potential PET-OMat"}, "ground_state": {"method": "r²SCAN+rVV10", "program": "dft", "energy_above_hull_meV_per_atom": 26, "magnetic_order": "none"}, "notes_on_the_results": {"notes": ["Without the coupling, the valence edge at Γ has three levels within 290 meV. With it, the second pair of levels there lies 170 meV lower than the first, and the third 959 meV lower. That fits one threefold level which the crystal field has split, with a split-off energy of 838 meV, though the levels' orbitals weren't examined.", "Without the coupling, the conduction edge isn't a threefold level that lies clear of the other bands, so it gets no split-off energy.", "Spins at the valence edge: the band's two branches lie within 1 meV of each other. Near Γ they have no splitting that is linear in k, or one with a coefficient under 0.05 eV Å. The fit gives about 0.044, which is too small to be resolved here.", "Spins at the conduction edge: the band's two branches lie within 1 meV of each other. Near the zone-boundary point k = (0, 0, 1) they have no splitting that is linear in k, or one with a coefficient under 0.05 eV Å. The fit gives about 0.020, which is too small to be resolved here."]}, "run_times": {"this_property": ["r²SCAN single point, 2 runs (5 atoms): 6 s (288 k-points) and 12 s (64 k-points) on 4 vCPUs (Intel Xeon).", "r²SCAN single point with band energies, 4 runs (5 atoms, 64 k-points): from 6 s (bands at 4 k-points) to 14 s (bands at 54 k-points) on 4 vCPUs (Intel Xeon), summing to 41 s.", "r²SCAN+SOC single point with band energies (5 atoms, 64 k-points, with a search for the band edges over many further k-points): 25 s on 16 vCPUs (Intel Xeon).", "Together these used 11 vCPU-minutes."]}}